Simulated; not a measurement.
{"formula": "CdS", "space_group": "F-43m", "property": "barrier to an ion's migration", "of": {"ion": "Cd", "charge": 2, "mechanism": "interstitial", "path": "the easiest"}, "method": {"name": "HSE06 in a supercell, on paths from nudged elastic bands in the learned potential PET-MAD", "program": "The DFT code, with UPET 0.3.1 and ASE 3.30 for the paths", "known_error": "In our tests on 21 barriers of charged defects in insulators, nearly all of them vacancies, HSE06 missed the measured one by 0.16 eV on average and was too low in 17, where r²SCAN missed by 0.13 eV."}, "notes": ["The barrier is the least energy, above the lowest form of one isolated interstitial, at which the hops that were found join into an endless path. The energy to make the interstitial, its binding to other defects, and zero-point motion are left out.", "The potential's own values, the hops' lengths and the size corrections come from structures that the learned potential PET-MAD relaxed and DFT didn't. The potential was trained on r²SCAN, and has no notion of charge.", "Each energy has its own size correction, for the strain between the defect and its periodic copies, which the potential finds in a cell of 324 atoms.", "HSE06 samples the supercell's whole zone with one special k-point.", "The search follows a limited number of forms and hops, and can miss a lower path.", "Fixed settings of the search for hops, unless a run says otherwise: BFGS relaxes the defect's forms to 0.015 eV/Å or for 150 steps, whichever comes first. A band starts with 5 to 9 images between its ends, and has springs of 1 eV/Å² and the improved tangent. FIRE moves it to 0.3 eV/Å or for 25 steps, and then, with its top image climbing and looser limits for the others, to 0.04 eV/Å or for 80 steps. A band that passes a resting place is split there. A top image that hasn't settled is then moved on its own, by BFGS. A hop is given up if its ends relax to other places, if over 0.12 eV/Å is left on its top image, or if an atom jumps over 2.2 Å between images. In a larger cell BFGS relaxes each form and saddle to 0.01 eV/Å or for 110 steps, with a saddle kept from moving along its band. Any band still running 120 minutes into the search is stopped, and so is any relaxation at 180 minutes.", "Fixed settings of DFT's correction of a hop: it takes up to 10 quasi-Newton steps, which start from the potential's force constants and move no atom over 0.2 Å. They end once the next is predicted to change the energy by under 0.02 eV, or 0.06 after the last that is allowed, and that change is added. A saddle whose first forces reach 0.15 eV/Å (rms) is also tested by a step off it, if any step is left. HSE06 takes its own such steps after the semilocal functional's, from that one's geometry and force constants wherever it has settled the cell.", "The remaining notes are on the crystal's structure and ground state.", "The gap in r²SCAN is typically 20 to 30% too narrow, by our tests."], "structure": {"cell": {"a": 5.878}, "sites": [["Cd", "4a", 0, 0, 0], ["S", "4c", 0.25, 0.25, 0.25]], "relaxed_in": "r²SCAN", "starting_structure": "a measured one from the Crystallography Open Database"}, "values": {"barrier_eV": 0.67, "path_crosses_the_crystal": "in all three directions", "hops_calculated_in_DFT": [{"between": "form A and form B", "length_Å": 2.53, "direction": "along ⟨111⟩", "saddle_above_the_lowest_form_eV": 0.67}, {"between": "form B and form B", "atoms_move_by_Å": [2.55, 2.54], "saddle_above_the_lowest_form_eV": 0.77}], "neighbours_of_the_moving_ion": {"at_the_limiting_saddle": "3 S at 2.51 Å and 3 Cd at 2.85 Å", "nearest_other_atom_there": "Cd at 3.40 Å", "nearest_S_there_had_they_not_moved": "2.53 Å"}, "size_correction_in_the_barrier_eV": 0.0, "by_the_learned_potential_alone": {"barrier_eV": 0.62, "energies_along_the_limiting_hop_without_size_correction_eV": [0.0, 0.14, 0.42, 0.58, 0.61, 0.55, 0.48], "limiting_hop_bows_by_Å": 0.0}}, "ground_state": {"method": "r²SCAN", "program": "dft", "energy_above_hull_meV_per_atom": 0, "magnetic_order": "none"}, "notes_on_the_results": {"notes": ["The supercell has 54 atoms and repeats every 12.5 Å, with the crystal's lattice held. The interstitial is made by adding Cd²⁺, against a uniform background charge, so no polaron goes with it. The lattice is r²SCAN's, and HSE06's own could give another barrier. The potential has no notion of charge, so its own energies may be those of another charge.", "As the potential relaxes it, without DFT, the interstitial can rest in several forms. Form A is at (0.00, 0.00, 0.50), with 4 S at 2.54 Å and 6 Cd at 3.16 Å. Form B, which is 0.41 eV higher, is at (0.25, 0.25, 0.75), with 6 S at 2.86 Å and 4 Cd at 2.88 Å.", "For the interstitial, DFT's energy is that of a structure which the potential relaxed and DFT didn't, since DFT's forces on it were already small.", "For comparison, r²SCAN by the DFT code puts the limiting saddle 0.60 eV above the same form of the interstitial, with the same correction for the cell's size, where HSE06 has 0.67. The semilocal functional's forces were already small for the interstitial, which it left as the potential had relaxed it.", "On the interstitial as the potential had relaxed it, HSE06 found forces of 0.07 eV/Å (rms), so small that the gain from relaxing was only estimated. On the saddle as r²SCAN had relaxed it, HSE06 found forces of 0.02 eV/Å (rms), so small that the gain from relaxing was only estimated.", "In the supercell the potential has 0.61 eV for the saddle that limits its own easiest path, and on the same structures, with no atom moved, a second potential, PET-OMat, has 0.44 eV."]}, "run_times": {"this_property": ["HSE06 single point, 4 runs: from 6 s (2 atoms, 5×5×5 k-mesh) to 59 s (55 atoms, 1 k-point, charged cell) on 16 vCPUs (AMD EPYC), summing to 3.0 min.", "r²SCAN single point, 6 runs: from 3 s (2 atoms, 5×5×5 k-mesh) to 22 s (55 atoms, 1 k-point, charged cell) on 4 vCPUs (AMD EPYC), summing to 1.8 min.", "The learned potential PET-MAD, relaxations and nudged elastic bands for an interstitial's hops (55 atoms, at least 2 paths, minima and saddles relaxed again with 325 atoms): 72 s on 16 vCPUs (AMD EPYC).", "The learned potential PET-MAD, finite-difference Hessian to precondition DFT's steps, 3 runs (55 atoms): 42 to 48 s each on 4 vCPUs (AMD EPYC), summing to 2.3 min.", "Together these used 83 vCPU-minutes."]}}